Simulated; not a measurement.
{"formula": "SrYCuSe3", "space_group": "Cmcm", "property": "lattice thermal conductivity", "of": {"temperature_K": 300}, "method": {"name": "harmonic phonons by finite displacements in r²SCAN", "program": "Our DFT code for the forces and phonopy 4.13 for the interpolation, with our own scripts for the force constants and sums", "known_error": "In our tests of r²SCAN, 11 of 136 crystals with a measured structure had an imaginary mode, and in 7 crystals whose lowest mode was at 20i to 73i cm⁻¹, VASP's lay within 9 cm⁻¹ of it."}, "notes": ["Wavevectors q are in the reciprocal axes of the conventional cell. After ≡ comes the shortest equivalent one.", "The remaining notes are on the crystal's structure and ground state.", "r²SCAN puts Cu's and Ag's filled d levels too high, so such a compound's gap is typically 0.6 to 1.1 eV too narrow, and can close."], "caution": "Some of these results are doubtful; see the notes after them.", "structure": {"cell": {"a": 4.088, "b": 13.546, "c": 10.622}, "sites": [["Sr", "4c", 0, 0.2487, 0.25], ["Y", "4a", 0, 0, 0], ["Cu", "4c", 0, 0.5284, 0.25], ["Se", "4c", 0, 0.9222, 0.25], ["Se", "8f", 0, 0.3616, 0.5677]], "relaxed_in": "r²SCAN", "starting_structure": "a calculated one, made by putting other elements into a structure from the Materials Project or the Crystallography Open Database and relaxing it with the learned potential PET-OMat"}, "values": {"conductivity_W_per_m_K": null}, "ground_state": {"method": "r²SCAN", "program": "our DFT code", "energy_above_hull_meV_per_atom": 0, "magnetic_order": "none"}, "notes_on_the_results": {"notes": ["No conductivity was calculated, since the Boltzmann equation needs every phonon to be real.", "There are imaginary modes at 1 of the 6 wavevectors that were calculated. The lowest calculated mode is 18i cm⁻¹ at the zone-boundary point q = (1, 0, 0) ≡ (0, 1, 0). It has 44% of its kinetic energy on Se, 31% on Sr and 19% on Y, and moves the atoms mostly along c. Sr moves furthest. So the crystal would probably distort at 0 K, unless zero-point motion prevents it. Heat can make such a structure stable, which harmonic phonons can't show."]}, "run_times": {"this_property": ["Our DFT code, r²SCAN single point (12 atoms, 96 k-points): 20 s on 4 vCPUs (AMD EPYC).", "Our DFT code, r²SCAN single point, 55 runs: from 11 s (12 atoms, 96 k-points) to 40 s (24 atoms, 48 k-points) on 16 vCPUs (AMD EPYC), summing to 25 min.", "Our DFT code, r²SCAN DFPT permittivity and Born charges with their ground state (12 atoms, 81 k-points, further k-points of its own for the field's response): 35 s on 16 vCPUs (AMD EPYC).", "phonopy, phonon spectrum and thermal properties from given force constants (12 atoms): 2 s on 4 vCPUs (AMD EPYC).", "phonopy, phonon density of states from given force constants (12 atoms): 2 s on 4 vCPUs (AMD EPYC).", "Together these used 6.9 vCPU-hours."]}}